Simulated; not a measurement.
{"formula": "Ba2CeThN4", "space_group": "P2/m", "property": "effective masses", "method": {"name": "r²SCAN without spin–orbit coupling or phonons, as the bare bands' conductivity masses, averaged over each edge's carriers at 300 K", "program": "The DFT code and BoltzTraP2 26.3.1", "known_error": "We have no test on f bands, whose masses depend strongly on the functional."}, "notes": ["A carrier's mass is the harmonic mean over directions.", "The distance to the next band is the least at one k-point, among the states within 0.1 eV of the edge.", "In reality an actinide's 5f bands are much changed by spin–orbit coupling and by correlation, which are left out, so the figures for any edge that is made of them are only a rough guide.", "Coordinates of k are in the reciprocal axes of the conventional cell.", "The remaining notes are on the crystal's structure and ground state.", "With spin–orbit coupling a gap in r²SCAN is usually too narrow, so it needn't be nearer the real one than the gap without."], "caution": "Some of these results are doubtful; see the notes after them.", "values": {"electron_mass_mₑ": 0.49, "electron_masses_by_direction_mₑ": {"at 10° from [10−1]": 0.39, "along b": 0.55, "at 7° from [101]": 0.6}, "electron_density_of_states_mass_mₑ": 0.53, "effective_density_of_conduction_states_at_300_K_per_cm3": 9.8e+18, "conduction_bottom_at": "zone-boundary point k = (0.5, 0.5, −0.5)", "distance_to_the_next_conduction_band_eV": 0.1, "hole_mass_mₑ": 0.77, "hole_masses_by_direction_mₑ": {"along b": 0.6, "at 12° from [101]": 0.71, "at 10° from [10−1]": 1.2}, "hole_density_of_states_mass_mₑ": 1.7, "effective_density_of_valence_states_at_300_K_per_cm3": 5.5e+19, "valence_top_at": "zone-boundary point k = (0.5, 0.5, −0.5)", "distance_to_the_next_valence_band_eV": 0.0}, "structure": {"cell": {"a": 6.464, "b": 3.736, "c": 6.756, "beta": 108.59}, "sites": [["Ba", "1a", 0, 0, 0], ["Ba", "1e", 0.5, 0.5, 0], ["Ce", "1f", 0, 0.5, 0.5], ["Th", "1g", 0.5, 0, 0.5], ["N", "2m", 0.2283, 0, 0.693], ["N", "2n", 0.2654, 0.5, 0.3057]], "relaxed_in": "r²SCAN", "starting_structure": "a calculated one from the Alexandria database"}, "ground_state": {"method": "r²SCAN", "program": "dft", "energy_above_hull_meV_per_atom": 36, "magnetic_order": "none"}, "notes_on_the_results": {"notes": ["The gap of these bands, 0.31 eV, is well under HSE06's with spin–orbit coupling, 0.62, so their edges may be other states than the real ones, or have other shapes.", "The conduction band may be cerium's 4f, which r²SCAN misplaces.", "The remaining notes are on the crystal's structure and ground state.", "In r²SCAN, a gap as narrow as this crystal's is often half the real one, or less."]}, "run_times": {"this_property": ["r²SCAN single point with band energies (8 atoms, 144 k-points, bands at 100 k-points): 26 s on 4 vCPUs (Intel Xeon).", "r²SCAN single point with band energies, 4 runs (8 atoms, 144 k-points): from 7 s to 12 s (both of those: bands at 320 k-points) on 16 vCPUs, summing to 38 s.", "BoltzTraP2, band interpolation and Boltzmann transport (8 atoms, 7 bands, 603 irreducible k-points): 9 s on 4 vCPUs (AMD EPYC).", "Together these used 12 vCPU-minutes."]}}